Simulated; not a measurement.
{"material": "amorphous SiO₂/largely crystalline HfO₂ with an oxide layer of W", "family": "dipole layers between amorphous silica and largely crystalline hafnia", "design": {"dopant": "W", "codopant": null, "share": 50}, "added_cations_1e14_per_cm2": {"W": 7.26}, "method": "Learned potentials made this structure. NEP89 quenched the two films, and PET-MAD relaxed them, and then, with every mass set to 25 u, melted the middle of the stack at 5000 K, held it at 3200 K for 4.5 ps, cooled it to 1400 K in 9 ps and then to 100 K, and relaxed it. r²SCAN at 500 eV (PAW, Γ point, dipole correction) then relaxed it for up to 12 steps, towards 0.12 eV/Å. Atoms tagged 0 stayed where the potentials put them, and those tagged 2 moved as one body. The undoped stacks' and crystalline oxides' values were calculated beforehand in the DFT code, with the same PAW files. A threshold shift is the vacuum step of a blank, which is the same stack with a layer of HfO₂, less this stack's.", "check_against_measurements": "This method missed its check: for six elements, differences between mean shifts were 0.32 V off, where 0.25 was allowed and predicting no change gives 0.44. That supports a large change's direction, and not its size. The other quantities are unchecked. No measured shift was compared for W.", "limits": "There is no silicon channel, gate metal or fixed charge, and the layer was put at the interface by hand. The potentials have no explicit long-range electrostatics. PET-MAD's energies favour large dipoles more than r²SCAN's do, so it probably exaggerates differences between layers. The slab's free faces can set its gap. The melt's height is fixed by an assumed volume for each oxide, which the added thickness mostly repeats.", "note": "This is one small glass. Its step scatters from glass to glass by 0.6 to 1.2 V, depending on the layer, so only the mean of many is a prediction. A state's shares are as the DFT code divides it among the atoms, and another division would give other shares.", "zero_of_the_shifts": "The blank only adds HfO₂ to HfO₂, which should shift nothing, yet its vacuum step lies 0.26 ± 0.05 V from that of the stack with no layer, for an unknown cause. So the zero of these shifts is unsure by about that much, and those from the blank were mostly more negative than the measured ones. This layer's mean shift is negative from the blank and positive from the stack with no layer, so the calculation doesn't show which way it moves a threshold.", "threshold_shift_of_all_cells_V": {"mean": -0.239, "standard_error": 0.08, "cells": 127, "mean_from_the_stack_with_no_layer": 0.022}, "r2SCAN": {"vacuum_step_hafnia_less_silica_eV": -0.289, "slab_gap_eV": 1.929, "highest_filled_state_shares": {"O": 0.95, "Si": 0.0, "Hf": 0.04, "W": 0.0}, "lowest_empty_state_shares": {"O": 0.39, "Si": 0.02, "Hf": 0.0, "W": 0.59}, "threshold_shift_V": -1.413, "largest_force_left_eV_per_angstrom": 0.098, "dopants": {"W": {"effective_coordination_number": 4.44, "oxygen_bond_angstrom": 1.828, "share_of_its_oxygens_on_Si": 0.12, "share_of_its_oxygens_on_Hf": 0.56}}, "Si_O_Si_bridges": 46, "oxygens_on_one_Si": 4, "O_O_bonds": 0}, "structure_from_the_learned_potentials": {"cell_angstrom": [10.5, 10.5, 31.0], "elements": "O O O O O Si Si Si Si O Si Si O O O O O O O O Si Si O O Si Si O O O O Si O O Si Si O O Si O O Si Si Si Si O Si O O O O O O Si Si O O O Si O O O O O Si O O O O O Si O O Hf O Hf Hf Hf Hf O O O O O O O O O O O Hf O O O O O O O O O O O O O O Hf Hf Hf O O O O O Hf Hf Hf O O O O O Hf Hf Hf Hf Hf Hf O Hf O Hf Hf O O O O O Hf Hf O O Hf O O O W O O O O O O W W O O O O W O O O O O O O O O W W W O O W O O O", "tags": "01101001111001001110010101100011110000111111101110000111000000000011100122111121112121122122212112121221121221212121121212212222112211112122211211111111111111111111111111111111", "positions_angstrom": [[1.5, 6.109, 8.768], [0.352, 2.438, 10.712], [0.772, 10.375, 11.402], [9.453, 1.032, 5.442], [7.559, 6.251, 12.095], [4.208, 8.184, 6.447], [9.647, 2.476, 6.236], [9.042, 5.66, 11.701], [0.944, 8.774, 11.643], [3.835, 9.462, 10.652], [6.904, 4.072, 9.582], [3.072, 6.487, 8.635], [7.533, 4.379, 8.138], [9.168, 4.191, 12.385], [8.498, 3.562, 5.823], [2.8, 2.696, 7.761], [4.362, 2.548, 12.242], [2.555, 4.079, 11.379], [5.243, 7.547, 11.801], [9.347, 2.106, 7.8], [7.524, 4.675, 6.552], [8.379, 2.892, 11.872], [7.769, 8.031, 7.88], [3.084, 4.086, 13.96], [6.704, 9.218, 7.91], [0.105, 6.849, 9.198], [0.201, 8.693, 13.115], [3.265, 4.152, 5.676], [8.193, 6.123, 6.167], [9.105, 8.671, 5.64], [1.873, 2.593, 11.256], [6.874, 2.713, 12.416], [9.207, 0.457, 9.921], [5.697, 2.211, 11.414], [9.963, 10.041, 5.953], [0.976, 9.902, 5.434], [5.645, 8.907, 6.725], [2.952, 1.328, 8.625], [5.834, 0.635, 11.125], [1.786, 2.093, 12.838], [6.008, 6.122, 11.577], [3.778, 7.949, 11.189], [10.158, 1.003, 11.093], [3.787, 4.049, 12.493], [9.578, 5.925, 10.157], [2.338, 2.895, 6.204], [9.126, 1.495, 12.245], [3.6, 6.749, 10.124], [6.32, 5.51, 10.099], [3.351, 7.867, 7.8], [0.69, 3.065, 6.072], [9.98, 10.101, 7.575], [4.397, 5.188, 6.315], [5.052, 10.279, 10.001], [5.99, 9.145, 9.352], [4.993, 5.096, 12.349], [5.934, 4.643, 6.112], [2.359, 10.478, 6.049], [3.961, 5.355, 7.883], [3.424, 9.337, 5.627], [2.252, 0.192, 7.681], [2.692, 1.472, 5.454], [4.458, 0.77, 8.889], [8.807, 7.499, 6.773], [10.143, 7.243, 7.637], [4.354, 6.725, 5.7], [0.388, 8.084, 10.261], [8.175, 3.339, 10.306], [5.708, 3.028, 9.981], [9.003, 0.622, 8.357], [7.481, 0.161, 7.927], [2.591, 1.646, 10.166], [3.894, 5.1, 25.138], [5.044, 3.348, 25.562], [0.661, 9.905, 20.063], [5.547, 1.48, 21.228], [10.44, 6.6, 19.506], [6.363, 3.574, 18.345], [10.294, 3.358, 25.566], [1.156, 0.29, 21.866], [6.596, 10.381, 21.953], [1.11, 10.495, 17.949], [2.602, 3.356, 25.513], [9.994, 8.627, 19.04], [5.364, 5.1, 23.748], [8.932, 6.976, 21.066], [9.21, 5.799, 15.274], [5.363, 8.601, 23.746], [10.29, 10.357, 25.561], [8.025, 5.039, 21.353], [7.849, 10.356, 25.512], [7.891, 8.605, 23.554], [5.365, 1.603, 23.744], [3.737, 0.601, 17.763], [2.599, 10.353, 25.509], [9.302, 9.999, 21.322], [6.458, 3.579, 21.998], [2.643, 1.608, 23.554], [6.567, 6.57, 21.936], [2.641, 8.607, 23.549], [4.296, 3.575, 17.988], [5.041, 10.352, 25.559], [5.039, 6.85, 25.561], [3.515, 5.436, 19.879], [8.115, 8.537, 17.83], [1.229, 10.358, 24.036], [2.398, 2.178, 21.219], [7.892, 5.104, 23.557], [10.29, 6.854, 25.562], [7.151, 7.103, 16.638], [7.847, 6.858, 25.512], [8.978, 6.651, 18.05], [6.483, 3.352, 24.037], [9.697, 1.5, 21.813], [1.233, 3.358, 24.038], [9.911, 4.925, 20.467], [3.955, 6.996, 21.677], [7.894, 1.607, 23.556], [0.454, 4.861, 18.156], [7.851, 3.356, 25.513], [4.943, 5.114, 21.41], [3.892, 8.601, 25.135], [9.142, 8.605, 25.14], [10.165, 3.311, 19.258], [6.479, 6.852, 24.037], [9.145, 5.104, 25.141], [2.598, 6.857, 25.505], [3.897, 1.602, 25.137], [1.822, 3.12, 19.45], [2.465, 4.684, 18.245], [6.48, 10.353, 24.036], [0.114, 8.607, 23.75], [3.751, 0.802, 21.07], [6.329, 2.091, 19.53], [0.003, 1.319, 19.889], [0.733, 3.022, 21.989], [9.146, 1.607, 25.141], [7.828, 8.634, 21.399], [0.115, 1.611, 23.75], [2.643, 5.102, 23.552], [1.228, 6.856, 24.033], [0.907, 1.031, 15.239], [1.885, 6.758, 18.68], [0.113, 5.106, 23.748], [2.669, 7.386, 15.928], [2.619, 9.16, 19.795], [8.583, 8.299, 14.656], [8.712, 2.926, 20.845], [8.365, 4.163, 18.077], [1.271, 7.31, 21.074], [9.105, 10.061, 16.734], [4.698, 9.428, 18.341], [0.01, 0.682, 16.775], [5.352, 10.274, 19.677], [6.631, 4.617, 16.381], [3.648, 1.603, 15.087], [9.938, 2.215, 17.391], [2.94, 7.354, 20.242], [6.404, 4.951, 19.894], [10.057, 6.392, 12.736], [0.481, 3.695, 14.757], [2.366, 8.073, 11.998], [4.51, 7.743, 19.019], [0.795, 7.591, 15.594], [6.121, 9.373, 17.292], [3.143, 5.791, 16.548], [7.278, 8.612, 19.521], [1.885, 2.753, 14.622], [8.098, 5.566, 16.702], [9.971, 7.411, 14.273], [4.014, 3.315, 21.507], [2.392, 3.127, 16.509], [4.106, 2.04, 16.773], [3.312, 8.741, 16.875], [3.435, 7.485, 14.418], [5.871, 2.098, 16.719]]}, "structure_after_r2SCAN": {"cell_angstrom": [10.5, 10.5, 31.0], "elements": "O O O O O Si Si Si Si O Si Si O O O O O O O O Si Si O O Si Si O O O O Si O O Si Si O O Si O O Si Si Si Si O Si O O O O O O Si Si O O O Si O O O O O Si O O O O O Si O O Hf O Hf Hf Hf Hf O O O O O O O O O O O Hf O O O O O O O O O O O O O O Hf Hf Hf O O O O O Hf Hf Hf O O O O O Hf Hf Hf Hf Hf Hf O Hf O Hf Hf O O O O O Hf Hf O O Hf O O O W O O O O O O W W O O O O W O O O O O O O O O W W W O O W O O O", "tags": "01101001111001001110010101100011110000111111101110000111000000000011100122111121112121122122212112121221121221212121121212212222112211112122211211111111111111111111111111111111", "positions_angstrom": [[1.5, 6.109, 8.768], [0.406, 2.545, 10.6], [0.856, 10.487, 11.243], [9.453, 1.032, 5.442], [7.601, 6.363, 12.092], [4.208, 8.184, 6.447], [9.647, 2.476, 6.236], [9.097, 5.78, 11.743], [0.971, 8.887, 11.533], [3.85, 9.503, 10.665], [6.951, 4.136, 9.605], [3.072, 6.487, 8.635], [7.533, 4.379, 8.138], [9.192, 4.307, 12.426], [8.498, 3.562, 5.823], [2.8, 2.696, 7.761], [4.422, 2.623, 12.243], [2.665, 4.15, 11.238], [5.253, 7.605, 11.782], [9.347, 2.106, 7.8], [7.524, 4.675, 6.552], [8.45, 2.989, 11.892], [7.769, 8.031, 7.88], [3.096, 4.317, 13.824], [6.704, 9.218, 7.91], [0.121, 6.882, 9.192], [0.156, 8.9, 12.956], [3.265, 4.152, 5.676], [8.193, 6.123, 6.167], [9.105, 8.671, 5.64], [1.915, 2.692, 11.199], [6.95, 2.729, 12.421], [9.196, 0.535, 9.927], [5.754, 2.254, 11.432], [9.963, 10.041, 5.953], [0.976, 9.902, 5.434], [5.645, 8.907, 6.725], [2.952, 1.328, 8.625], [5.864, 0.68, 11.111], [1.802, 2.273, 12.784], [6.066, 6.21, 11.553], [3.779, 7.984, 11.182], [10.222, 1.116, 11.028], [3.846, 4.136, 12.4], [9.611, 5.996, 10.18], [2.338, 2.895, 6.204], [9.256, 1.617, 12.23], [3.618, 6.781, 10.113], [6.384, 5.594, 10.074], [3.351, 7.867, 7.8], [0.69, 3.065, 6.072], [9.98, 10.101, 7.575], [4.397, 5.188, 6.315], [5.071, 10.306, 10.01], [5.996, 9.16, 9.355], [5.087, 5.145, 12.296], [5.934, 4.643, 6.112], [2.359, 10.478, 6.049], [3.961, 5.355, 7.883], [3.424, 9.337, 5.627], [2.252, 0.192, 7.681], [2.692, 1.472, 5.454], [4.458, 0.77, 8.889], [8.807, 7.499, 6.773], [10.143, 7.243, 7.637], [4.354, 6.725, 5.7], [0.416, 8.174, 10.164], [8.236, 3.448, 10.334], [5.774, 3.079, 10.003], [9.003, 0.622, 8.357], [7.481, 0.161, 7.927], [2.634, 1.681, 10.163], [3.915, 5.503, 25.056], [5.065, 3.752, 25.481], [0.696, 10.271, 20.007], [5.588, 1.888, 21.172], [10.471, 6.985, 19.422], [6.406, 3.966, 18.303], [10.315, 3.762, 25.485], [1.186, 0.689, 21.783], [6.644, 10.789, 21.869], [1.148, 10.873, 17.906], [2.623, 3.76, 25.432], [10.031, 9.006, 18.936], [5.386, 5.503, 23.667], [8.968, 7.368, 20.989], [9.252, 6.11, 15.204], [5.385, 9.005, 23.664], [10.312, 10.761, 25.48], [8.067, 5.435, 21.284], [7.87, 10.759, 25.43], [7.912, 9.009, 23.473], [5.386, 2.006, 23.662], [3.809, 0.966, 17.664], [2.62, 10.757, 25.427], [9.346, 10.364, 21.247], [6.492, 3.985, 21.914], [2.664, 2.012, 23.472], [6.59, 6.97, 21.849], [2.663, 9.01, 23.468], [4.341, 3.938, 17.868], [5.062, 10.756, 25.477], [5.06, 7.254, 25.48], [3.564, 5.824, 19.79], [8.16, 8.916, 17.765], [1.251, 10.762, 23.954], [2.456, 2.56, 21.168], [7.914, 5.508, 23.475], [10.311, 7.258, 25.481], [7.225, 7.496, 16.529], [7.869, 7.262, 25.43], [8.981, 7.002, 18.003], [6.504, 3.756, 23.955], [9.718, 1.882, 21.74], [1.254, 3.762, 23.956], [9.954, 5.319, 20.387], [3.961, 7.394, 21.587], [7.915, 2.011, 23.474], [0.509, 5.231, 18.084], [7.872, 3.759, 25.432], [4.981, 5.518, 21.334], [3.913, 9.005, 25.053], [9.163, 9.008, 25.058], [10.222, 3.687, 19.206], [6.5, 7.255, 23.956], [9.166, 5.508, 25.059], [2.619, 7.26, 25.423], [3.918, 2.005, 25.056], [1.877, 3.485, 19.372], [2.515, 5.046, 18.176], [6.502, 10.757, 23.955], [0.135, 9.01, 23.668], [3.804, 1.185, 21.016], [6.369, 2.485, 19.468], [0.0, 1.685, 19.812], [0.758, 3.409, 21.886], [9.167, 2.011, 25.059], [7.851, 9.029, 21.326], [0.136, 2.014, 23.669], [2.664, 5.505, 23.47], [1.249, 7.259, 23.952], [0.985, 1.32, 15.172], [1.934, 7.144, 18.576], [0.135, 5.51, 23.666], [2.746, 7.736, 15.838], [2.682, 9.565, 19.697], [8.641, 8.601, 14.575], [8.746, 3.324, 20.788], [8.397, 4.518, 18.005], [1.292, 7.786, 20.948], [9.15, 10.433, 16.666], [4.765, 9.818, 18.272], [0.061, 1.04, 16.716], [5.406, 10.67, 19.605], [6.64, 5.021, 16.322], [3.762, 1.936, 14.996], [10.027, 2.592, 17.319], [2.98, 7.755, 20.128], [6.439, 5.352, 19.808], [10.116, 6.55, 12.73], [0.514, 3.979, 14.636], [2.342, 8.113, 11.943], [4.576, 8.129, 18.964], [0.87, 7.94, 15.484], [6.182, 9.773, 17.213], [3.174, 6.124, 16.448], [7.317, 8.986, 19.443], [1.909, 3.022, 14.567], [8.12, 5.935, 16.639], [10.009, 7.676, 14.217], [4.053, 3.715, 21.439], [2.433, 3.437, 16.401], [4.212, 2.396, 16.666], [3.405, 9.073, 16.79], [3.532, 7.834, 14.338], [5.97, 2.46, 16.642]]}, "run_times": ["melt and quench of 2 cells with the learned potential PET-MAD, 64 runs (176 atoms): 2,266 to 5,828 s each on 4 vCPUs (AMD EPYC, Intel Xeon).", "r²SCAN relaxation, 126 runs (176 atoms): 113 to 816 s each on 16 vCPUs (AMD EPYC, Intel Xeon).", "HSE06 single point, 4 runs (176 atoms): 574 to 992 s each on 16 vCPUs (AMD EPYC, Intel Xeon).", "r²SCAN relaxation (176 atoms): 554 s on 16 vCPUs (AMD EPYC)."]}